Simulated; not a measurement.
{"formula": "CoMn2O6", "space_group": "C2/m", "property": "relaxed structure and formation energy", "method": {"name": "r²SCAN+U+rVV10 (U = 2.3 eV on Co and 1.7 eV on Mn)", "program": "dft", "known_error": "On oxides and halides with a U in our tests, it missed measured formation enthalpies by 0.03 eV per atom and volumes by 2% on average. Its competing phases and elements may have used one too. Put on one zero, their energies agreed within 0.13 meV per atom in nine of ten, but about one magnetic run in fifty ended in another state."}, "notes": ["A learned potential took the relaxation's first steps, and DFT finished it. No distortion of lower symmetry was looked for, except any that an order of spins or orbitals brings, so the crystal may be unstable against one.", "The hull is built from a list of measured and predicted phases of these elements, in the same method. Most of those were relaxed by a learned potential and then loosely by DFT, which in a few left the potential's cell as it was.", "The energies of the metals with a U, and of O₂, F₂ and Cl₂, each have a shift that is fitted to measured formation enthalpies.", "A label such as O1 counts that element's sites, in the structure's order.", "The formation energy is relative to Co's fitted energy, Mn's fitted energy and O₂'s fitted energy.", "In our tests on oxides, the gap in r²SCAN with a U missed measured ones by 0.5 eV on average, and was about as often too wide as too narrow.", "r²SCAN+U+rVV10 can choose the wrong magnetic order, or give one to a crystal that really has none."], "caution": "Some of these results are doubtful; see the notes after them.", "structure": {"cell": {"a": 12.002, "b": 2.852, "c": 5.5, "beta": 100.34}, "sites": [["Co", "2a", 0, 0, 0], ["Mn", "4i", 0.3341, 0, 0.6689], ["O", "4i", 0.1577, 0, 0.1003], ["O", "4i", 0.1737, 0, 0.5622], ["O", "4i", 0.4931, 0, 0.774]], "relaxed_in": "r²SCAN+U+rVV10 (U = 2.3 eV on Co and 1.7 eV on Mn)", "before_relaxation": {"source": "a calculated one from the Alexandria database", "space_group": "C2/m", "cell": {"a": 13.006, "b": 2.908, "c": 6.036, "beta": 106.45}, "sites": [["Co", "2a", 0, 0, 0], ["Mn", "4i", 0.3345, 0, 0.6691], ["O", "4i", 0.1514, 0, 0.1126], ["O", "4i", 0.1788, 0, 0.5498], ["O", "4i", 0.489, 0, 0.7897]]}}, "values": {"formation_energy_eV_per_atom": -1.447, "energy_above_hull_meV_per_atom": 120, "band_gap_eV": 1.48, "gap_is_direct": false, "least_direct_gap_eV": 1.76, "density_g_per_cm3": 4.75, "volume_Å3_per_atom": 10.29, "magnetic_order": "ferromagnetic", "kind_of_order_is_decided_in_this_method": false, "net_moment_μB_per_formula_unit": 7.0, "dimensions_of_bonding": 2, "is_polar": false, "nearest_neighbours_Å": {"Co–O": 1.87, "Mn–O": 1.89}, "neighbours": {"Co": "6 O (2 at 1.87 and 4 at 1.88 Å) [CoO₆ octahedron, angles 82 to 98°]", "Mn": "6 O (1 at 1.89, 4 at 1.90 and 1 at 1.91 Å) [MnO₆ octahedron, angles 82 to 98°]", "O1": "1 Co at 1.87 Å and 2 Mn at 1.90 Å", "O2": "3 Mn (2 at 1.90 and 1 at 1.91 Å)", "O3": "2 Co at 1.88 Å and 1 Mn at 1.89 Å"}, "shortest_distances_of_other_pairs_Å": {"Co–Mn": 2.83, "Co–Co": 2.85, "Mn–Mn": 2.85}, "lowest_mixture_of_other_formulas": [{"formula": "MnO2", "space_group": "P4_2/mnm", "share_of_atoms": 0.667, "formation_energy_eV_per_atom": -1.849, "structure_is_from": "the Materials Project"}, {"formula": "Co3O4", "space_group": "Fd-3m", "share_of_atoms": 0.259, "formation_energy_eV_per_atom": -1.294, "structure_is_from": "the Materials Project"}, {"formula": "O2", "share_of_atoms": 0.074}], "energy_above_that_mixture_meV_per_atom": 120}, "notes_on_the_results": {"notes": ["Through its 6 O, Co shares edges with 2 Co and 4 Mn. Through its 6 O, Mn shares edges with 2 Co and 4 Mn.", "The strongest bonds, judged by their lengths, form layers, and the shortest contact between those is O–O at 3.00 Å.", "Another structure of this formula, one from the Materials Project in space group Cmce, lies 5 meV per atom above the crystal, which counts as a tie, and has nearly the same volume.", "The magnetic order is undecided, since the lowest states are too close to rank with confidence.", "The gap depends on the order: in r²SCAN+U+rVV10 and on the same k-points, another state, with opposed spins and no net moment, has a gap that is 0.30 eV wider.", "Occupations of the d shells' natural orbitals, out of 1 for each spin, with U = 2.3 eV on Co and 1.7 eV on Mn: Co, majority 1.00, 0.99 × 2, 0.59, 0.57 and minority 0.99 × 2, 0.42, 0.38, 0.12; Mn, majority 0.99 × 3, 0.51 × 2 and minority 0.33, 0.32, 0.11 × 2, 0.10.", "The electrons with a U may settle in several states, and this is the lowest that a search found in this cell.", "The band gap is indirect, from the zone-boundary point k = (1, 0, 0) to a point near k = (0, 0.29, 0.5). Both edges of the gap belong to the majority spin. The least direct gap within one spin lies at a point near k = (0.03, 0.25, −0.45). Here k is in the reciprocal axes of the conventional cell."]}, "run_times": {"relaxation_and_ground_state": ["The learned potential PET-OMat, first guess at the structure, which DFT may not use (9 atoms): 8 s on 4 vCPUs (Intel Xeon).", "r²SCAN+U+rVV10 single point, 35 runs: from 8 s (9 atoms, 60 k-points, spin-polarised, light settings) to 46 s (9 atoms, 96 k-points, spin-polarised) on 4 vCPUs (AMD EPYC), summing to 11 min.", "r²SCAN+U+rVV10 single point, 9 runs (spin-polarised, light settings): from 7 s (18 atoms, 40 k-points) to 13 s (36 atoms, 40 k-points) on 16 vCPUs (AMD EPYC), summing to 86 s.", "r²SCAN+U+rVV10 search for the lowest filling of the orbitals, 3 runs (9 atoms, spin-polarised, light settings): from 12 s to 1.7 min (both of those: 30 k-points) on 4 vCPUs (AMD EPYC), summing to 2.6 min.", "r²SCAN+U+rVV10 relaxation, 11 runs (spin-polarised): from 9 s (9 atoms, 120 k-points, 2 steps) to 48 s (36 atoms, 160 k-points, 2 steps) on 16 vCPUs (AMD EPYC), summing to 4.3 min.", "r²SCAN+U+rVV10 single point with band energies, 3 runs (9 atoms, 640 k-points, spin-polarised): from 12 s (bands at 29 k-points) to 18 s (bands at 198 k-points) on 16 vCPUs (AMD EPYC), summing to 47 s.", "Together these used 2.6 vCPU-hours."]}}